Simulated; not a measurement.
{"formula": "SrAl2Te2Se2", "space_group": "Cccm", "property": "surface energy and band edges", "of": {"face": "(0 1 1)", "termination": "TeSe, with SrAl2 at 1.36 Å beneath it as cut"}, "method": {"name": "r²SCAN+rVV10 on a slab, with HSE06 for the band edges that are marked so", "program": "dft", "known_error": "In our tests on ten faces, ionisation energies were on average 0.4 eV off in HSE06 and 0.8 in r²SCAN, and up to 1.1 and 1.7 too low (MgO), and seven faces' affinities 0.3 and 0.4 eV off on average, and up to 0.9 and 1.2; the surface energy is untested."}, "notes": ["The cut breaks 3.8 Sr–Se (3.44 Å) and 3.8 Sr–Te (3.36 Å) bonds per nm², for the two new faces together.", "The slab is bare and stoichiometric. A learned potential (PET-OMat) chose its cut and starting positions, from which r²SCAN+rVV10 relaxed it, with its middle held. A reconstruction may have been missed.", "The values leave out spin–orbit coupling.", "The remaining notes are on the crystal's structure and ground state.", "The gap in r²SCAN+rVV10 is typically 20 to 30% too narrow, by our tests."], "values": {"surface_energy_J_per_m2": 0.3, "ionisation_energy_eV": 5.93, "electron_affinity_eV": 3.43, "ionisation_energy_hse06_eV": 6.17, "electron_affinity_hse06_eV": 3.27, "gap_at_face_eV": 2.5, "tensile_surface_stress_averaged_over_directions_N_per_m": 0.9, "outer_atoms_move_out_from_slab_middle_A": {"Se": 0.01, "Te": 0.24}}, "structure": {"cell": {"a": 6.496, "b": 11.502, "c": 11.281}, "sites": [["Sr", "4a", 0, 0, 0.25], ["Al", "8l", 0.0169, 0.2553, 0], ["Te", "8l", 0.2449, 0.9217, 0], ["Se", "8k", 0.25, 0.25, 0.1651]], "relaxed_in": "r²SCAN+rVV10", "starting_structure": "a calculated one, made by putting other elements into a structure from the Materials Project or the Crystallography Open Database and relaxing it with the learned potential PET-OMat", "slab": {"atoms": 70, "thickness_A": 20.1, "surface_cell": {"a": 6.5, "b": 16.11, "gamma": 90.0}}}, "ground_state": {"method": "r²SCAN+rVV10", "program": "dft", "energy_above_hull_meV_per_atom": 27, "magnetic_order": "none"}, "run_times": {"this_property": ["The learned potential PET-OMat, first guess at the structure, which DFT may not use (14 atoms): 14 s on 4 vCPUs (AMD EPYC).", "The learned potential PET-OMat, screening and relaxations of candidate slabs, 4 runs (at most 128 atoms): from 58 s (1 face) to 5.4 min (12 faces) on 16 vCPUs, summing to 10 min.", "r²SCAN+rVV10 relaxation in a fixed cell (42 atoms, 3 k-points, cell with vacuum, 4 steps): 97 s on 4 vCPUs (Intel Xeon 6975P-C).", "r²SCAN+rVV10 relaxation in a fixed cell, 3 runs (cell with vacuum): from 40 s (56 atoms, 4 k-points, 5 steps) to 92 s (84 atoms, 4 k-points, 7 steps) on 16 vCPUs, summing to 3.5 min.", "r²SCAN+rVV10 single point, 6 runs: from 13 s (14 atoms, 48 k-points) to 97 s (42 atoms, 8 k-points, cell with vacuum) on 4 vCPUs, summing to 3.8 min.", "r²SCAN+rVV10 single point, 10 runs: from 21 s (56 atoms, 2 k-points, cell with vacuum) to 7.5 min (84 atoms, 27 k-points, cell with vacuum) on 16 vCPUs, summing to 17 min.", "r²SCAN+rVV10 single point with band energies, 2 runs (cell with vacuum): 2.3 min (70 atoms, 8 k-points, bands at 14 k-points) and 2.5 min (84 atoms, 4 k-points, bands at 12 k-points) on 16 vCPUs.", "r²SCAN+rVV10 single point with band energies (14 atoms, 24 k-points, bands at 1 k-point): 14 s on 4 vCPUs (Intel Xeon).", "HSE06 single point with band energies (14 atoms, 24 k-points, bands at 4 k-points): 24 s on 16 vCPUs (AMD EPYC).", "HSE06 single point, 2 runs (2 k-points, cell with vacuum): 50 s (42 atoms) and 2.0 min (56 atoms) on 16 vCPUs (AMD EPYC).", "Together these used 11 vCPU-hours.", "These runs were for 4 cuts of its faces together."]}}